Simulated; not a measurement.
{"formula": "Rb3Sr2NpTe6", "space_group": "C2/m", "property": "band gap", "method": {"name": "HSE06, without phonons or spin–orbit coupling", "program": "dft", "known_error": "We have no test on such magnets, and in our tests on four magnetic dioxides of actinides HSE06 missed the measured gap by 0.3 eV on average."}, "notes": ["Whether the gap is direct is judged in the zone of the magnetic cell, which is twice as large as the crystal's primitive cell and folds its bands.", "Spin–orbit coupling, which is left out, splits the 5f bands of neptunium, and may change this gap markedly.", "HSE06 with spin–orbit coupling isn't set up here for magnets.", "The remaining notes are on the crystal's structure and ground state.", "A partly filled 5f shell has several states in r²SCAN, and a calculation can end in one that is up to 0.1 eV per atom above the lowest, with another gap and another ranking of the magnetic orders.", "The ground state's moments on neptunium are the spins alone, without the orbital moments that spin–orbit coupling brings. The real moments on neptunium, and their order, may be quite different, or they may vanish.", "Spin–orbit coupling, which is left out, splits the 5f bands of neptunium, and may change the band gap markedly.", "r²SCAN+rVV10 can choose the wrong magnetic order, or give one to a crystal that really has none."], "structure": {"cell": {"a": 8.078, "b": 13.955, "c": 8.911, "beta": 107.5}, "sites": [["Rb", "2a", 0, 0, 0], ["Rb", "4g", 0, 0.3246, 0], ["Sr", "4h", 0, 0.1654, 0.5], ["Np", "2d", 0, 0.5, 0.5], ["Te", "4i", 0.2664, 0, 0.7123], ["Te", "8j", 0.2223, 0.3461, 0.7086]], "relaxed_in": "r²SCAN+rVV10", "starting_structure": "a calculated one from the Alexandria database"}, "values": {"band_gap_eV": 0.57, "gap_type": "indirect", "least_direct_gap_eV": 0.74, "band_gap_with_spin_orbit_eV": null}, "ground_state": {"method": "r²SCAN+rVV10", "program": "dft", "energy_above_hull_meV_per_atom": 67, "band_gap_eV": 0.41, "magnetic_order": "antiferromagnetic"}, "run_times": {"this_property": ["HSE06 single point with band energies, 2 runs (24 atoms, 9 k-points, bands at 9 k-points, spin-polarised): 24 to 46 min each on 32 vCPUs (Intel Xeon).", "PBEsol+U single point, 2 runs (24 atoms, 4 k-points, spin-polarised): 53 s to 3.9 min each on 4 vCPUs (Intel Xeon).", "PBEsol+U single point (24 atoms, 4 k-points, spin-polarised): 2.7 min on 16 vCPUs (Intel Xeon).", "PBEsol+U search for the lowest filling of the orbitals (24 atoms, 4 k-points, spin-polarised, light settings): 2.9 min on 4 vCPUs (Intel Xeon).", "Together these used 39 vCPU-hours."]}}